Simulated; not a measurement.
{"formula": "Sc2Ru2Al", "space_group": "Immm", "property": "Bader charges", "method": {"name": "r²SCAN, with Bader's analysis of the density", "program": "our DFT code", "known_error": "In our tests on over 100 crystals, our DFT code's and VASP's mean charges of an element differed by 0.01 e in the median, and by about 0.3 e at most, in perchlorates, where our DFT code's match a calculation with all the electrons."}, "notes": ["A Bader charge is not an oxidation state: in a salt it's usually smaller, and in an alloy it also counts how the atoms share the space.", "Our own script averages the atoms' charges, and gives any maximum of the density on a bond between two like atoms of a non-metal or metalloid to those atoms.", "Electrons between the atoms, as in an electride, count as an atom's unless the density has a maximum there."], "values": {"mean_charges_e": {"Sc": 1.54, "Ru": -2.21, "Al": 1.35}, "mean_basin_volumes_Å3": {"Sc": 11.2, "Ru": 27.6, "Al": 10.2}}, "structure": {"cell": {"a": 4.054, "b": 5.569, "c": 7.777}, "sites": [["Sc", "4i", 0, 0, 0.2922], ["Ru", "4g", 0, 0.2753, 0], ["Al", "2b", 0, 0.5, 0.5]], "relaxed_in": "r²SCAN", "starting_structure": "a calculated one from the Alexandria database"}, "ground_state": {"method": "r²SCAN", "program": "our DFT code", "energy_above_hull_meV_per_atom": 95, "magnetic_order": "none"}, "run_times": {"this_property": ["Our DFT code, r²SCAN single point with Bader charges (5 atoms, 1,152 k-points): 48 s on 4 vCPUs (Intel Xeon)."]}}